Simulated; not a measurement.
{"formula": "FeNi4Rh4", "space_group": "I4/mmm", "property": "magnetic ground state among collinear orders", "method": {"name": "r²SCAN", "program": "dft", "known_error": "On metals of V to Ni other than oxides and halides in our tests, it told rightly whether a magnet has a net moment or is an antiferromagnet in 82 of 96, made strong magnets' net moments 14% too large on average, and gave moments to 13 of 22 that have no magnetic order. Its competing phases and elements may have used any of our builds. Put on one zero, their energies agreed within 0.13 meV per atom in nine of ten, but about one magnetic run in fifty ended in another state."}, "notes": ["The moments are spins alone, and a site's is that within a sphere whose radius is about 0.4 of its atom's shortest bond.", "Moments that are too large can reverse the polarisation's sign, as they do in iron.", "r²SCAN puts the magnetic metals Cr, Fe and Co too low in energy beside many of their compounds, so one that has been made can seem unstable, most of all where that element is among its competing phases.", "In our tests r²SCAN made most magnetic metals' net moments too large, a few by over half. A weak moment can be several times too large, and even a large one may not be real."], "caution": "Some of these results are doubtful; see the notes after them.", "structure": {"cell": {"a": 7.858, "c": 3.609}, "sites": [["Fe", "2a", 0, 0, 0], ["Ni", "8i", 0.3405, 0, 0], ["Rh", "8h", 0.3333, 0.3333, 0]], "relaxed_in": "r²SCAN", "starting_structure": "a calculated one from the Alexandria database"}, "values": {"magnetic_order": "ferromagnetic", "kind_of_order_is_decided_in_this_method": true, "net_moment_μB_per_formula_unit": 9.42, "magnetisation_T": 0.98, "site_moments_μB": {"Fe": 3.18, "Ni": 0.89, "Rh": 0.79}, "spin_polarisation_at_fermi_level_percent": -30, "list_of_orders": [{"order": "parallel spins", "energy_meV_per_magnetic_atom": 0}, {"order": "spins opposed in none of the Fe–Fe pairs at 3.61 Å and 1/4 at 5.84 Å", "energy_meV_per_magnetic_atom": 35}, {"order": "spins opposed in half of the Fe–Fe pairs at 3.61 Å and 1/4 at 5.84 Å", "energy_meV_per_magnetic_atom": 62}, {"order": "parallel spins on Fe with Ni and Rh opposed", "energy_meV_per_magnetic_atom": 69}, {"order": "spins opposed in all of the Fe–Fe pairs at 3.61 Å and half at 5.84 Å", "energy_meV_per_magnetic_atom": 101}]}, "ground_state": {"method": "r²SCAN", "program": "dft", "energy_above_hull_meV_per_atom": 51}, "notes_on_the_results": {"notes": ["By their coarse meshes of k-points, the list's energies can be several meV off.", "The polarisation is averaged over about 0.1 eV, and is negative since it favours the minority spin.", "This is the lowest state found from nine collinear starts. The list's distances and energies, per Fe or Ni atom, are from rougher runs with fewer k-points, on the structure relaxed from parallel spins. With the two compared states relaxed and with the full k-points, the best other state of short period (spins opposed in none of the pairs at 3.61 Å and half at 5.84 Å) lies 66 meV per Fe or Ni atom higher. An order that turns over less often, as with two layers up and two down, or unevenly, as with one spin in four, lies closer to parallel spins, at +33 meV per Fe or Ni atom with the full k-points, but isn't counted as the best other state. At least one more order whose period is longer than the shortest in its direction lies closer too, and isn't counted either. The list leaves out further states, from +70 up.", "The ground state leaves out spin–orbit coupling, which is strong on Rh, and can change or remove the moments, and with them the order and any gap."]}}